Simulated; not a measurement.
{"formula": "CaAsP2", "space_group": "P-1", "property": "optical response and colour of a metal", "method": {"name": "r²SCAN", "program": "dft", "known_error": "In our tests on 21 metals, its reflectance near 633 nm missed the measured one by 4 percentage points in the median, but by 19 to 28 in copper, TiN and AuAl₂, and in an earlier test by 38 in VN."}, "notes": ["The spectrum is that of independent particles, without local fields or spin–orbit coupling. The free electrons' damping isn't calculated, but taken as 0.1 eV. The transitions between bands are smeared by 0.1 eV, and their lifetimes, which would smooth peaks and dips, are left out.", "A reflectance is a flat surface's at normal incidence, and the colour is that of its mirror reflection in daylight. They and ε are means over polarisations. The film is free-standing and has that mean ε, and the sunlight is AM1.5G. The sphere is far smaller than the wavelength, and a value for a range is a mean over photon energy."], "caution": "The crystal's structure or ground state is in some doubt; see the notes after the results.", "values": {"unscreened_plasma_energy_of_free_electrons_eV": null, "polarisation_of_plasmon_and_onset": "none, as they are those of the mean ε", "lowest_plasmon_eV": null, "interband_onset_eV": null, "reflectance_percent": {"450 nm": 39, "550 nm": 37, "633 nm": 37, "650 nm": 37}, "permittivity_at_633_nm": {"ε1": 14, "ε2": 7.0}, "interband_ε2": {"0.5 eV": 0.77, "0.75 eV": 0.58, "1 eV": 0.56, "1.25 eV": 1.0, "1.5 eV": 5.0, "2 eV": 7.1, "3 eV": 11, "5 eV": 12}, "colour_CIELAB": {"L*": 67, "a*": 0, "b*": -2, "C*": 2}, "sunlight_absorbed_by_an_opaque_piece_percent": 63, "daylight_through_a_10_nm_film_percent": 40, "width_of_hyperbolic_range_eV": 0.0, "absorption_of_a_small_sphere_in_water_um2_per_um3": {"400 to 700 nm": 6.4, "700 to 1350 nm": 1.0}, "mean_interband_ε2_from_800_to_2500_nm": 1.4}, "structure": {"cell": {"a": 5.667, "b": 5.746, "c": 5.797, "alpha": 69.44, "beta": 79.84, "gamma": 75.61}, "sites": [["Ca", "2i", 0.1826, 0.1389, 0.1477], ["As", "2i", 0.3597, 0.6883, 0.8885], ["P", "2i", 0.0972, 0.302, 0.5975], ["P", "2i", 0.4883, 0.3042, 0.513]], "relaxed_in": "r²SCAN", "starting_structure": "a calculated one, made by putting other elements into a structure from the Materials Project or the Crystallography Open Database and relaxing it with the learned potential PET-OMat"}, "ground_state": {"method": "r²SCAN", "program": "dft", "energy_above_hull_meV_per_atom": 9, "magnetic_order": "none"}, "notes_on_the_results": {"notes": ["In this method it is a semimetal, whose few free carriers depend on how the Fermi level is smeared. Their plasma energy comes out about 0.2 eV (0.3 at 40° from c, 0.2 at 30° from b and 0.2 at 31° from a), which is too rough to count as a value, and the plasmon gets none either.", "Up to 8 eV, the mean ε₂ of the transitions between bands has a local peak of 15 at 3.8 eV. It is already over 1 at 0.3 eV, the lowest energy that is looked at, so no onset is given. But it falls under 1 higher up. Counting only energies below 5 eV, it stays there longest from 0.36 eV, and that stretch ends at 1.25 eV.", "At 633 nm, depending on the polarisation, the reflectance runs from 35 to 39%, a contrast of 4 points.", "The absorption of a small sphere of it in water has no strong, clear peak between 0.5 and 5 eV, but rises to 39 μm² per μm³ by 5 eV. The sphere's plasmon needs ε₁ near −3.5 and a small ε₂.", "From 4.59 eV to 5.84 eV, ε₁ is negative for one polarisation and positive for another. But to count as hyperbolic it has to be larger in size than ε₂ in both, and no such range is 0.05 eV wide. Within that stretch it comes nearest at 5.57 eV, where ε is −1.9 + 11i at 45° from a and 1.8 + 10i at 38° from b.", "The remaining notes are on the crystal's structure and ground state.", "The ground state's bands, in r²SCAN, touch or overlap only slightly, and that functional can close a real gap."]}, "run_times": {"this_property": ["r²SCAN single point with independent-particle optics (8 atoms, 210 k-points, 59 empty bands): 29 min on 4 vCPUs (AMD EPYC)."]}}